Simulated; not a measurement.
{"fragment": "SiClOC(CH3)(CHC(CH3)(O))", "formula": "SiC5H7O2Cl", "face": "CoSi(100)", "about": "Part of a network of reactions for the thermal atomic layer deposition of CoSi on itself. The slab was cut from the crystal at rev-vdW-DF2's lattice (a = 4.419 Å), and is 7.5 Å thick, with its lowest 50% of atoms held and Co and Si outermost. In rev-vdW-DF2 it had the lowest surface energy, by only 1 to 3%, of 29 endings of 6 low-index faces that aren't polar, each in its smallest cell, at chemical potentials midway between those of the film's equilibria with its two neighbouring solids. In rev-vdW-DF2's tests of this slab with Cl, CO and an adatom, a finer k-mesh than the energies' moved an energy of adsorption by up to 0.008 eV (0.5%), a wider cell (where the site was the same) by 0.005 eV (0.3%), and more held layers by 0.01 eV (0.7%), where the percentages are of those energies' mean size. The clean slab has no moment in rev-vdW-DF2, but r²SCAN+rVV10 has a magnetic state that is 20 meV an atom lower, which isn't used.", "method": "Plane-wave PAW DFT. rev-vdW-DF2 made the structures and vibrations, from starts that learned potentials proposed, and r²SCAN+rVV10, optB88-vdW and RPBE are single points on those structures. optB88-vdW is close kin to rev-vdW-DF2, so their agreement shows little, and RPBE has no dispersion, so it binds large fragments too weakly. A star marks what is adsorbed. Each fragment is alone in its cell on a clean face, where a film that grows is crowded and rough. Energies are electronic, with no zero-point energy unless they say so. The slab is Co48Si48, with its lowest 48 atoms held, in a cell of 1.17 nm² by 25 Å, with a dipole correction. Its k-mesh is 2×2 shifted for structures and 3×3 for energies, which are extrapolated from a Gaussian smearing of 0.2 eV. Each energy had a search for lower electronic states. rev-vdW-DF2's also tested for a magnet, and the other methods have spin only where it found one. Free molecules and solids were relaxed in rev-vdW-DF2 too, in cells and meshes of their own, and each method has one cutoff for them and the slab. Atoms count as bonded within 1.22 times the sum of their covalent radii plus 0.1 Å, and hollows of different stacking aren't told apart. Wavenumbers are with the slab held still, so by the reduced mass the stretch of a bond to one of its atoms is too low, by up to about half where that atom is much the lighter.", "search": "The learned potential PET-MAD relaxed 64 starts, which were made by docking it at random sites. It then tried 32 changes to the lowest. Another learned potential relaxed 96 more starts. DFT relaxed 5 of the proposed structures.", "known_errors": ["Against 9 binding energies of H, O and small molecules on Ru, Rh and Ir, derived from measurements, the mean absolute error was 0.33 eV (29% of the mean size) in rev-vdW-DF2, 0.49 (43%) in r²SCAN+rVV10, 0.33 (29%) in optB88-vdW and 0.29 (25%) in RPBE. In rev-vdW-DF2, all of them were too strong. RPBE's error is mostly that of NH₃ and two alkanes, which it binds too weakly or not at all. In rev-vdW-DF2, 7 differences between them of over 0.2 eV (0.61 on average) were 25% off, and 100% had the right sign. So rev-vdW-DF2 missed our pass mark (0.2 eV and 25%, with differences under 50% off and 85% right in sign). Trends between faces are barely tested. No measured case had a halogen, a precursor or a large ligand, or was on Mo or a compound.", "A random 75 early fragments were searched again, about three times as hard and from another seed. In rev-vdW-DF2 that found a state over 0.1 eV lower (3% of a mean formation energy) in 6 of them, by at most 0.8 eV. The larger ones among them had had about 50 to 65 starts on PET-MAD, where later ones have 112."], "first_starts_that_became_something_else_on_PET-MAD": {"cyclo[C(CH3)CHC(CH3)OSiClO]*": 7, "cyclo[C(CH3)(CHC(CH3)(O))OSiCl]*": 3, "cyclo[C(CH3)(CHC(CH3)(O))OSi]* + Cl*": 1, "SiCH(C(CH3)(O))2* + Cl*": 1, "others": 5}, "formation_energy_eV": {"reaction": "5 CH4(g) + 2 H2O(g) + SiH4(g) + HCl(g) → SiClOC(CH3)(CHC(CH3)(O))* + 11 H2(g)", "rev-vdW-DF2": 1.74, "r²SCAN+rVV10": 2.12, "optB88-vdW": 1.7, "RPBE": 4.93, "range": "3.23 eV, 123% of their mean size (0.42 eV without RPBE)", "signs": "agree"}, "in_rev-vdW-DF2": {"bonded": "O to 1 Si; C to 1 Co (×2); Si to 2 Co and 2 Si; Cl to 1 Co", "bonds_to_the_slab_Å": {"O6–Si(s)": [1.79], "C7–Co(s)": [2.12], "C9–Co(s)": [2.05], "Si15–Co(s)": [2.21, 2.81], "Si15–Si(s)": [2.36, 2.87], "Cl16–Co(s)": [2.49]}, "own_bonds_Å": {"C1–C5": 1.48, "C5–O6": 1.32, "C5–C7": 1.41, "C7–C9": 1.46, "C9–C10": 1.51, "C9–O14": 1.41, "O14–Si15": 1.66, "Si15–Cl16": 2.15}, "bader_charge_e": -0.71, "bader_charges_e": {"C1": 0.0, "C5": 0.66, "O6": -1.3, "C7": -0.11, "C9": 0.39, "C10": 0.04, "O14": -1.33, "Si15": 1.46, "Cl16": -0.69}, "work_function_eV": {"clean": 4.79, "with_it": 4.32}, "d_band_centre_of_the_bonded_atoms_when_clean_eV": -1.15, "largest_move_of_a_slab_atom_Å": 0.24, "poses_and_their_eV_above_it_on_the_structures_mesh": [["O to 1 Si; C to 1 Co (×2); Si to 2 Co and 2 Si; Cl to 1 Co", 0.0], ["C to 1 Co (×2); O to 1 Si; Si to 1 Co", 0.08], ["O to 1 Si; C to 1 Co (×2); Si to 2 Co and 3 Si; Cl to 1 Co", 0.14], ["O to 1 Si; C to 1 Co (×2); Si to 2 Co and 2 Si; Cl to 1 Co", 0.14]], "structure_Å": "C1 0.00 0.00 2.85; H2 -0.94 0.33 3.31; H3 0.59 -0.63 3.52; H4 -0.32 -0.64 1.96; C5 0.75 1.13 2.28; O6 0.02 2.10 1.78; C7 2.16 1.08 2.14; H8 2.62 0.17 2.53; C9 3.03 2.24 2.05; C10 4.40 2.10 2.67; H11 4.30 2.21 3.77; H12 5.07 2.90 2.32; H13 4.86 1.13 2.44; O14 2.47 3.48 2.42; Si15 1.98 4.61 1.31; Cl16 0.24 5.36 2.33; Si(s) 0.35 2.59 0.08; Co(s) 2.67 1.57 0.14; Co(s) 1.91 4.04 -0.83; Si(s) 3.65 5.85 0.18; Co(s) -0.51 4.84 0.01"}, "run_times": ["a search for a fragment's poses with the learned potential PET-MAD (112 atoms): 603 s on 16 vCPUs (AMD EPYC).", "relaxations with a learned potential, and not DFT (112 atoms): 20 s on one shared H100.", "rev-vdW-DF2 relaxation of a slab, 6 runs (96 to 112 atoms): 26 to 320 s each on 16 vCPUs (AMD EPYC).", "rev-vdW-DF2 single point on a slab, with a search for lower electronic states, 4 runs (96 to 112 atoms): 18 to 1,015 s each on 16 vCPUs (AMD EPYC).", "r²SCAN+rVV10 single point on a slab, with a search for lower electronic states, 2 runs (96 to 112 atoms): 173 to 227 s each on 16 vCPUs (AMD EPYC).", "optB88-vdW single point on a slab, with a search for lower electronic states, 2 runs (96 to 112 atoms): 42 to 77 s each on 16 vCPUs (AMD EPYC).", "RPBE single point on a slab, with a search for lower electronic states, 2 runs (96 to 112 atoms): 36 to 68 s each on 16 vCPUs (AMD EPYC).", "rev-vdW-DF2 force constants of an adsorbate by finite differences in the DFT code, 3 runs (112 atoms): 677 to 788 s each on 16 vCPUs (AMD EPYC)."]}